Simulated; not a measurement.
{"formula": "Sr2InTaO6", "space_group": "I4/m", "property": "point defect", "of": {"defect": "Li on Sr's site"}, "method": {"name": "HSE06 supercell at one k-point, with the atoms held where r²SCAN left them after a search in PBEsol, and corrected for its size", "program": "VASP 6.6.1, with our DFT code for the band gap and the permittivities, and pydefect 0.10.1 for the correction", "known_error": "Only two deep acceptors' levels were checked, which were 0.06 and 0.13 eV deeper than measured; it binds localised holes less deeply than our study in r²SCAN, by up to 2 eV in the widest gaps."}, "notes": ["Charges from +3 to −1 were calculated, in a supercell of 60 atoms whose images lie 9.9 Å apart. There, at one mean-value k-point, away from Γ, VASP relaxed 15 defect structures with PBEsol, and then, with r²SCAN, the best at each charge that the defect held. A relaxation stops, often at its first step in the second functional, once it is predicted to gain under 4 meV more in the first or 8 meV in the second, and that gain is counted. One that runs out of steps may have up to 50 meV left. The size correction (after Kumagai and Oba) uses a static permittivity of 20 to 28 by axis.", "This Li has no valence electron left to give once the defect's charge is −1, so at +1 the further holes are on the host's atoms. Only the nearest neighbours are listed, so longer bonds may be left out.", "In such a compound of Ta, HSE06's gap may be too wide as well as too narrow, and the levels' depths err with it.", "The remaining notes are on the crystal's structure and ground state.", "A real form can lie above another if it is made at high pressure or temperature. DFT can also misrank two forms, as r²SCAN puts rutile above anatase, and hcp Co above bcc.", "In a wide-gap oxide of Ti, V, Nb, Ta, Mo or W, the gap in r²SCAN is typically 0 to 15% below the measured edge of absorption, by our tests."], "caution": "Some of these results are doubtful; see the notes after them.", "structure": {"cell": {"a": 5.707, "c": 8.248}, "sites": [["Sr", "4d", 0, 0.5, 0.25], ["In", "2a", 0, 0, 0], ["Ta", "2b", 0, 0, 0.5], ["O", "4e", 0, 0, 0.2596], ["O", "8h", 0.2063, 0.3144, 0]], "relaxed_in": "r²SCAN", "starting_structure": "a calculated one from the Materials Project"}, "values": {"host_band_gap_eV": 5.9, "stable_charges": null, "transition_levels": [{"charges": "+2/+1", "above_valence_band_eV": null, "below_conduction_band_eV": null}, {"charges": "+1/-1", "above_valence_band_eV": null, "below_conduction_band_eV": null}]}, "ground_state": {"method": "r²SCAN", "program": "our DFT code", "energy_above_hull_meV_per_atom": 7, "magnetic_order": "none"}, "notes_on_the_results": {"notes": ["The perfect crystal gains by a distortion that a defect or a carrier set off in another calculation, so it is probably unstable at 0 K, and these numbers are for the undistorted form.", "VASP then ran HSE06 on four of the defect's structures and on the perfect cell, with the atoms held. Those are the states that were stable in r²SCAN or might become so, and the hybrid hasn't tested any other charge. The valence-band top is the perfect cell's highest level, moved by r²SCAN's step from its k-point to the true top, and the gap of 5.9 eV is HSE06's by our DFT code. These values leave out spin–orbit coupling, which narrows the ground state's gap by 0.04 eV.", "The study in r²SCAN has these doubts. The closed shell at a charge of +1 came out unstable beside a stable open one, from whose structure it wasn't started. So a lower form or spin of it may have been missed, and its energy and levels aren't settled. By this method a hole also traps itself in the perfect crystal, by 0.67 eV, so no more than the rest of its depth binds it to the defect. The hybrid ran only on its structures, so a level beside a charge of +1 isn't settled here either.", "As the Fermi level rises through the gap, the defect's charge seems to go from +2 to +1, then −1. (+2/+1) isn't settled, and came out 0.79 eV above the valence-band top and 5.11 eV below the conduction-band bottom. (+1/−1) isn't settled, and came out 0.87 eV above the valence-band top and 5.03 eV below the conduction-band bottom. It takes more than one electron at once, but there the charge 0 lies 0.07 eV higher, so near that a negative U isn't shown.", "Counting from the valence-band top, the study from r²SCAN's energies, in the same gap, has (+2/0) unsettled at 0.69 eV; (0/−1) at 1.03 eV. That study's energy at a charge of 0 isn't plain r²SCAN's, whose self-interaction tends to spread a carrier. The trapped hole's energy is taken from its orbital, as calculated in the same structure without that carrier. Not all of that study's levels are settled.", "At a charge of −1, it has 4 O at 1.96 to 2.85 Å, where Sr had 8 O at 2.60 to 2.85 Å (of which 4 O are now 3.04 to 3.75 Å away), and lies 0.7 Å off the site. At a charge of +1, it has 5 O at 2.03 to 2.74 Å, where Sr had 8 O at 2.60 to 2.85 Å (of which 3 O are now 3.19 to 3.59 Å away), and lies 0.7 Å off the site, and one O atom has moved 1.7 Å off its site, and two O have formed a bond of 1.54 Å. At a charge of +2, with one unpaired electron and 91% of the atoms' spin on two O, it has 5 O at 1.91 to 2.79 Å, where Sr had 8 O at 2.60 to 2.85 Å (of which 3 O are now 3.13 to 3.54 Å away), and lies 0.9 Å off the site, and one O atom has moved 1.7 Å towards the defect's site, and two O have formed a bond of 1.38 Å.", "At a charge of +2, HSE06 leaves a force of 1.8 eV/Å, net of any in the perfect cell, on an atom, so that state might gain up to some tenths of an eV by relaxing. With self-interaction taken out, the study in r²SCAN traps a hole 1.03 eV from the valence-band top, at a charge of 0. Methods can differ by half an eV or more on such a carrier, even on one structure.", "The remaining notes are on the crystal's structure and ground state.", "The crystal lies 7 meV per atom above another structure of this formula, a measured one (COD 1544359) in space group P2_1/c."]}, "run_times": {"this_property": ["Our DFT code, HSE06 single point with band energies (10 atoms, 4×4×4 k-mesh, bands at 3 k-points): 43 s on 16 vCPUs (AMD EPYC).", "Our DFT code, r²SCAN single point with band energies (10 atoms, 5×5×5 k-mesh, bands at 4 k-points): 7 s on 4 vCPUs (AMD EPYC).", "Our DFT code, r²SCAN DFPT Γ-point phonons, permittivity and Born charges with their ground state (10 atoms, 4×4×4 k-mesh, further k-points of its own for the field's response): 16 s on 16 vCPUs (AMD EPYC).", "pydefect, finite-size charge corrections, 29 runs: 2 to 4 s each on 4 vCPUs, summing to 87 s.", "Its runs, timed or not, include those on the perfect crystal, and the semilocal search for the defect's structures."]}}